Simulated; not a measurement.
{"material": "amorphous SiO₂/largely crystalline HfO₂ with an oxide layer of 50% Sm and 50% Ti", "family": "dipole layers between amorphous silica and largely crystalline hafnia", "design": {"dopant": "Ti", "codopant": "Sm", "share": 50}, "added_cations_1e14_per_cm2": {"Sm": 3.63, "Ti": 3.63}, "method": "Learned potentials made this structure. NEP89 quenched the two films, and PET-MAD relaxed them, and then, with every mass set to 25 u, melted the middle of the stack at 5000 K, held it at 3200 K for 4.5 ps, cooled it to 1400 K in 9 ps and then to 100 K, and relaxed it. r²SCAN in our DFT code at 500 eV (PAW, Γ point, dipole correction) then relaxed it for up to 12 steps, towards 0.12 eV/Å. Atoms tagged 0 stayed where the potentials put them, and those tagged 2 moved as one body. The undoped stacks' and crystalline oxides' values were calculated beforehand in our DFT code, with the same PAW files. A threshold shift is the vacuum step of a blank, which is the same stack with a layer of HfO₂, less this stack's. The learned potential is poor for open 4f shells, so it melted Y in place of Sm, and only the DFT relaxation tells the two apart. There Sm is trivalent, with its 4f electrons held in the core, so their levels are left out of the gap.", "check_against_measurements": "This method missed its check: for six elements, differences between mean shifts were 0.32 V off, where 0.25 was allowed and predicting no change gives 0.44. That supports a large change's direction, and not its size. The other quantities are unchecked. No measured shift was compared for Sm. Measured with Ti alone, in other stacks: about +0.25 V for 1 nm of its oxide (Maeng et al., Applied Physics Letters 96, 082905, 2010).", "limits": "There is no silicon channel, gate metal or fixed charge, and the layer was put at the interface by hand. The potentials have no explicit long-range electrostatics. PET-MAD's energies favour large dipoles more than r²SCAN's do, so it probably exaggerates differences between layers. The slab's free faces can set its gap. The melt's height is fixed by an assumed volume for each oxide, which the added thickness mostly repeats.", "note": "This is one small glass. Its step scatters from glass to glass by 0.6 to 1.2 V, depending on the layer, so only the mean of many is a prediction. A state's shares are as our DFT code divides it among the atoms, and another division would give other shares.", "caution": "Some of these results are doubtful; see the notes after them.", "zero_of_the_shifts": "The blank only adds HfO₂ to HfO₂, which should shift nothing, yet its vacuum step lies 0.26 ± 0.05 V from that of the stack with no layer, for an unknown cause. So the zero of these shifts is unsure by about that much, and those from the blank were mostly more negative than the measured ones. This layer's mean shift is negative from the blank and positive from the stack with no layer, so the calculation doesn't show which way it moves a threshold.", "threshold_shift_of_all_cells_V": {"mean": -0.202, "standard_error": 0.065, "cells": 126, "mean_from_the_stack_with_no_layer": 0.062}, "r2SCAN": {"vacuum_step_hafnia_less_silica_eV": -1.902, "slab_gap_eV": 3.446, "highest_filled_state_shares": {"Si": 0.02, "O": 0.96, "Hf": 0.0, "Ti": 0.01, "Sm": 0.01}, "lowest_empty_state_shares": {"Si": 0.0, "O": 0.2, "Hf": 0.03, "Ti": 0.77, "Sm": 0.0}, "threshold_shift_V": 0.661, "largest_force_left_eV_per_angstrom": 0.099, "dopants": {"Sm": {"effective_coordination_number": 5.51, "oxygen_bond_angstrom": 2.315, "share_of_its_oxygens_on_Si": 0.47, "share_of_its_oxygens_on_Hf": 0.41}, "Ti": {"effective_coordination_number": 4.08, "oxygen_bond_angstrom": 1.841, "share_of_its_oxygens_on_Si": 0.44, "share_of_its_oxygens_on_Hf": 0.25}}, "Si_O_Si_bridges": 40, "oxygens_on_one_Si": 16, "O_O_bonds": 0}, "structure_from_the_learned_potentials": {"cell_angstrom": [10.5, 10.5, 29.0], "elements": "Si Si O O O O Si Si O Si Si Si O O Si O O O O O Si Si Si O Si Si O O Si Si O Si O O O O O Si Si O O O O O O O O O O O Si O Si O O O Si O O O Si O O O O O O O O Si Si O O O O O Hf Hf Hf O O O Hf O O O O O Hf O Hf O Hf O O O O Hf O O Hf O Hf Hf Hf O O Hf Hf O Hf O O O O O Hf O O O O O Hf Hf Hf O Hf O Hf O O O O O O Hf O O O O O Hf O Hf O O O O O Ti O Ti O O Ti Sm O O O Sm O Ti Sm O Sm O", "tags": "1110111010001000001010101001111100010000111001100100101001011110011001011121111112121222212121211222122211121122221211122121211222111122222211211111111111111111111111", "positions_angstrom": [[4.002, 4.207, 9.826], [8.222, 1.04, 9.15], [1.874, 6.232, 9.874], [2.651, 1.291, 7.142], [3.139, 7.564, 18.32], [4.074, 10.173, 13.823], [2.331, 2.911, 12.179], [8.625, 1.405, 6.032], [7.55, 4.482, 11.469], [2.862, 2.906, 7.072], [1.826, 6.92, 8.425], [10.411, 3.842, 5.982], [3.202, 6.566, 12.328], [6.499, 3.457, 7.305], [7.624, 4.631, 7.35], [4.256, 3.054, 6.151], [7.015, 5.874, 6.526], [8.949, 10.359, 5.61], [3.494, 1.799, 12.421], [7.37, 8.236, 5.484], [7.392, 0.557, 13.665], [3.783, 0.12, 7.179], [3.204, 6.756, 10.732], [3.461, 9.398, 6.148], [4.529, 1.236, 13.523], [7.291, 8.768, 8.69], [8.755, 1.414, 7.675], [10.444, 6.672, 15.206], [9.3, 5.52, 15.566], [7.13, 3.891, 10.036], [6.07, 1.381, 13.122], [7.478, 0.126, 16.7], [2.096, 7.242, 5.279], [6.136, 8.044, 7.8], [7.091, 1.838, 5.546], [8.184, 5.263, 14.417], [9.135, 4.276, 6.895], [0.604, 6.722, 5.766], [6.324, 7.329, 6.336], [3.176, 3.6, 8.531], [4.031, 9.112, 16.585], [10.142, 4.164, 15.691], [7.628, 2.359, 9.845], [7.843, 4.937, 8.913], [9.776, 2.42, 5.4], [7.844, 7.275, 12.522], [1.474, 8.513, 8.741], [1.421, 3.504, 6.565], [3.222, 7.095, 7.602], [7.342, 8.242, 10.227], [3.409, 7.758, 6.124], [8.639, 8.682, 7.731], [7.05, 8.488, 11.837], [4.869, 7.239, 5.615], [1.773, 0.24, 10.096], [10.0, 7.893, 5.501], [8.78, 8.806, 6.082], [0.152, 10.099, 11.983], [7.026, 10.352, 8.938], [5.507, 3.655, 9.914], [0.453, 0.757, 10.904], [5.457, 8.359, 12.179], [0.969, 2.171, 11.602], [5.224, 0.85, 6.955], [3.758, 9.966, 8.64], [10.203, 5.662, 12.417], [3.224, 8.402, 10.621], [0.204, 5.249, 5.146], [0.657, 6.54, 7.383], [2.527, 9.437, 9.541], [5.748, 2.313, 6.434], [9.604, 0.761, 9.993], [1.204, 0.766, 14.355], [6.189, 2.299, 20.1], [7.893, 2.368, 23.849], [1.988, 8.39, 13.664], [7.302, 5.762, 18.329], [4.718, 4.023, 19.701], [4.794, 7.627, 19.723], [6.359, 0.627, 17.889], [8.388, 9.342, 17.036], [2.644, 5.873, 23.843], [9.951, 7.699, 19.84], [10.335, 2.371, 23.792], [8.91, 9.368, 19.723], [7.895, 5.867, 23.844], [2.637, 9.372, 23.846], [10.289, 7.624, 21.835], [9.04, 7.62, 23.422], [9.746, 9.238, 14.614], [6.453, 9.368, 22.322], [3.681, 2.274, 19.908], [9.041, 0.617, 23.424], [6.184, 5.91, 20.129], [7.566, 4.115, 22.032], [8.87, 2.219, 19.764], [8.801, 6.064, 19.69], [3.787, 0.619, 23.422], [5.039, 0.618, 21.837], [7.568, 0.616, 22.036], [2.081, 2.305, 18.552], [5.04, 7.617, 21.835], [3.787, 7.621, 23.419], [3.79, 4.12, 23.423], [9.963, 0.521, 19.841], [6.061, 9.294, 20.152], [8.555, 4.116, 18.194], [1.204, 5.873, 22.316], [10.012, 8.34, 16.361], [3.627, 5.745, 19.888], [6.453, 5.867, 22.321], [7.567, 7.619, 22.034], [5.039, 4.118, 21.839], [10.291, 0.619, 21.836], [0.954, 9.313, 20.198], [10.336, 5.872, 23.789], [2.168, 5.737, 18.444], [8.432, 1.496, 16.872], [0.849, 4.125, 18.275], [2.317, 7.623, 22.028], [2.318, 0.622, 22.03], [3.624, 9.386, 19.884], [6.452, 2.365, 22.322], [7.395, 2.478, 18.429], [1.201, 9.372, 22.317], [0.873, 2.448, 20.228], [4.89, 0.458, 19.617], [10.331, 9.372, 23.791], [1.204, 2.371, 22.318], [2.642, 2.372, 23.848], [8.573, 6.405, 16.785], [3.351, 3.984, 18.043], [8.684, 1.466, 13.88], [6.071, 4.076, 18.127], [5.078, 9.368, 23.789], [9.04, 4.116, 23.419], [5.084, 2.368, 23.796], [5.086, 5.872, 23.795], [7.889, 9.368, 23.854], [2.318, 4.121, 22.032], [0.872, 5.874, 20.168], [10.0, 4.165, 19.701], [10.29, 4.117, 21.833], [2.074, 9.372, 18.459], [4.208, 2.031, 14.93], [1.276, 9.365, 16.509], [4.297, 5.832, 9.966], [4.54, 7.345, 14.666], [0.743, 0.64, 18.365], [4.22, 7.404, 16.532], [2.109, 3.849, 13.539], [3.99, 8.282, 13.263], [2.998, 3.867, 11.05], [5.658, 7.049, 17.796], [8.447, 5.594, 12.627], [3.072, 3.772, 15.659], [7.56, 9.874, 12.534], [1.827, 2.282, 16.465], [3.297, 0.607, 18.077], [1.378, 6.114, 13.57], [6.899, 0.03, 15.187], [0.66, 9.713, 13.651], [2.9, 0.32, 15.766], [0.511, 7.589, 18.144], [10.118, 2.056, 15.373], [2.834, 5.951, 16.336]]}, "structure_after_r2SCAN": {"cell_angstrom": [10.5, 10.5, 29.0], "elements": "Si Si O O O O Si Si O Si Si Si O O Si O O O O O Si Si Si O Si Si O O Si Si O Si O O O O O Si Si O O O O O O O O O O O Si O Si O O O Si O O O Si O O O O O O O O Si Si O O O O O Hf Hf Hf O O O Hf O O O O O Hf O Hf O Hf O O O O Hf O O Hf O Hf Hf Hf O O Hf Hf O Hf O O O O O Hf O O O O O Hf Hf Hf O Hf O Hf O O O O O O Hf O O O O O Hf O Hf O O O O O Ti O Ti O O Ti Sm O O O Sm O Ti Sm O Sm O", "tags": "1110111010001000001010101001111100010000111001100100101001011110011001011121111112121222212121211222122211121122221211122121211222111122222211211111111111111111111111", "positions_angstrom": [[4.013, 4.03, 9.869], [8.257, 0.99, 9.144], [1.841, 6.148, 9.828], [2.651, 1.291, 7.142], [2.851, 6.715, 18.325], [4.1, 9.595, 13.712], [2.359, 2.533, 12.188], [8.625, 1.405, 6.032], [7.558, 4.354, 11.434], [2.862, 2.906, 7.072], [1.826, 6.92, 8.425], [10.411, 3.842, 5.982], [3.047, 6.358, 12.279], [6.499, 3.457, 7.305], [7.624, 4.631, 7.35], [4.256, 3.054, 6.151], [7.015, 5.874, 6.526], [8.949, 10.359, 5.61], [3.426, 1.329, 12.454], [7.37, 8.236, 5.484], [7.243, 0.075, 13.725], [3.783, 0.12, 7.179], [3.152, 6.615, 10.698], [3.461, 9.398, 6.148], [4.447, 0.696, 13.527], [7.291, 8.768, 8.69], [8.755, 1.414, 7.675], [10.16, 6.044, 15.314], [9.033, 4.837, 15.553], [7.146, 3.824, 9.984], [5.98, 0.97, 13.176], [7.162, -0.703, 16.712], [2.096, 7.242, 5.279], [6.136, 8.044, 7.8], [7.091, 1.838, 5.546], [8.032, 4.788, 14.287], [9.135, 4.276, 6.895], [0.604, 6.722, 5.766], [6.324, 7.329, 6.336], [3.176, 3.6, 8.531], [4.0, 8.299, 16.698], [9.885, 3.496, 15.692], [7.714, 2.324, 9.829], [7.843, 4.937, 8.913], [9.776, 2.42, 5.4], [8.13, 7.023, 12.389], [1.484, 8.489, 8.778], [1.421, 3.504, 6.565], [3.222, 7.095, 7.602], [7.293, 8.127, 10.184], [3.409, 7.758, 6.124], [8.639, 8.682, 7.731], [7.087, 8.095, 11.807], [4.869, 7.239, 5.615], [1.815, 0.11, 10.188], [10.0, 7.893, 5.501], [8.78, 8.806, 6.082], [0.095, 9.767, 11.912], [7.026, 10.352, 8.938], [5.537, 3.53, 9.878], [0.427, 0.513, 10.938], [5.551, 7.688, 12.272], [0.922, 1.903, 11.689], [5.224, 0.85, 6.955], [3.758, 9.966, 8.64], [10.341, 5.228, 12.56], [3.302, 8.255, 10.586], [0.204, 5.249, 5.146], [0.657, 6.54, 7.383], [2.589, 9.358, 9.566], [5.748, 2.313, 6.434], [9.616, 0.614, 9.98], [1.052, 0.188, 14.352], [5.845, 1.372, 20.157], [7.533, 1.44, 23.885], [1.939, 8.065, 13.854], [7.004, 4.834, 18.342], [4.39, 3.189, 19.746], [4.477, 6.729, 19.755], [6.019, -0.25, 17.89], [8.004, 8.456, 16.977], [2.283, 4.945, 23.879], [9.613, 6.805, 19.854], [9.975, 1.443, 23.828], [8.588, 8.472, 19.678], [7.535, 4.939, 23.88], [2.277, 8.444, 23.883], [9.929, 6.696, 21.871], [8.68, 6.692, 23.458], [9.631, 8.74, 14.706], [6.093, 8.44, 22.358], [3.362, 1.418, 19.95], [8.681, -0.311, 23.46], [5.832, 4.96, 20.17], [7.206, 3.187, 22.068], [8.526, 1.312, 19.848], [8.472, 5.164, 19.718], [3.427, -0.309, 23.458], [4.679, -0.31, 21.873], [7.208, -0.312, 22.072], [1.793, 1.432, 18.612], [4.68, 6.689, 21.871], [3.427, 6.693, 23.455], [3.429, 3.192, 23.46], [9.631, -0.372, 19.865], [5.736, 8.382, 20.179], [8.235, 3.179, 18.247], [0.844, 4.945, 22.352], [9.78, 7.699, 16.366], [3.264, 4.912, 19.964], [6.093, 4.939, 22.357], [7.207, 6.691, 22.07], [4.679, 3.19, 21.875], [9.93, -0.309, 21.872], [0.604, 8.426, 20.246], [9.976, 4.944, 23.825], [1.814, 4.918, 18.51], [8.163, 0.595, 17.024], [0.522, 3.227, 18.313], [1.957, 6.695, 22.064], [1.958, -0.306, 22.067], [3.298, 8.478, 19.97], [6.092, 1.437, 22.358], [7.051, 1.565, 18.508], [0.841, 8.445, 22.353], [0.538, 1.534, 20.266], [4.562, -0.441, 19.658], [9.971, 8.445, 23.828], [0.844, 1.443, 22.355], [2.282, 1.444, 23.884], [8.192, 5.478, 16.82], [3.015, 3.204, 18.141], [8.531, 0.95, 13.997], [5.736, 3.154, 18.159], [4.718, 8.44, 23.826], [8.68, 3.188, 23.456], [4.724, 1.44, 23.832], [4.726, 4.944, 23.831], [7.528, 8.44, 23.891], [1.958, 3.193, 22.068], [0.534, 4.979, 20.194], [9.67, 3.244, 19.734], [9.93, 3.189, 21.87], [1.768, 8.513, 18.546], [4.118, 1.288, 15.011], [1.106, 8.546, 16.598], [4.261, 5.647, 10.049], [4.271, 6.62, 14.678], [0.405, -0.216, 18.38], [3.989, 6.596, 16.571], [2.193, 3.402, 13.583], [4.032, 7.73, 13.282], [3.075, 3.492, 11.084], [5.348, 6.098, 17.843], [8.575, 5.289, 12.603], [2.95, 3.008, 15.744], [7.437, 9.492, 12.533], [1.684, 1.435, 16.548], [2.995, -0.294, 18.173], [1.491, 5.649, 13.894], [6.689, -0.603, 15.163], [0.485, 9.204, 13.587], [2.764, -0.557, 15.72], [0.201, 6.741, 18.172], [9.927, 1.312, 15.617], [2.507, 5.231, 16.293]]}, "notes_on_the_results": {"known_limit": "Where our DFT code holds a lanthanide's 4f shell in the core, it uses pslibrary's PAW files with an added f projector. That projector was set by agreement with VASP, so a repeat in VASP isn't wholly independent. "}, "run_times": ["melt and quench of 2 cells with the learned potential PET-MAD, 64 runs (166 atoms): 2,433 to 7,972 s each on 4 vCPUs (AMD EPYC, Intel Xeon).", "r²SCAN relaxation in our DFT code, 128 runs (166 atoms): 126 to 1,040 s each on 16 vCPUs (AMD EPYC, Intel Xeon).", "HSE06 single point in our DFT code, 4 runs (166 atoms): 474 to 921 s each on 16 vCPUs (AMD EPYC)."]}